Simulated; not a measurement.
{"formula": "SiC", "space_group": "R3m", "property": "refractive index and optical absorption", "method": {"name": "r²SCAN by independent particles, moved to HSE06's gap, without excitons, local fields, phonons or spin–orbit coupling", "program": "our DFT code", "known_error": "In our tests on 54 crystals with direct gaps over 1.2 eV, it missed the refractive index measured below the gap by 3% on average, while Abbe numbers were about a quarter too high, and absorption near the edge was often only half the measured."}, "notes": ["The onsets share the error of HSE06's gap. In our tests on 150 semiconductors to which it gave 1 to 4 eV, HSE06 missed the measured gap by 0.3 eV on average, and was up to about 1 eV too narrow in ionic ones.", "Coordinates of k are in the reciprocal axes of the conventional cell.", "The remaining notes are on the crystal's structure and ground state.", "The gap in r²SCAN is typically 20 to 30% too narrow, by our tests."], "caution": "The crystal's structure or ground state is in some doubt; see the notes after the results.", "values": {"refractive_index_at_long_wavelengths": 2.5, "electronic_permittivity": 6.24, "refractive_index_at_589_nm": 2.57, "refractive_index_at_589_nm_by_polarisation": {"across c": 2.55, "along c": 2.6}, "birefringence_at_long_wavelengths": 0.035, "birefringence_at_589_nm": 0.043, "abbe_number": 31, "onset_of_direct_absorption_at_1_per_μm_eV": 4.62, "onset_above_band_gap_eV": 1.74, "onset_of_direct_absorption_at_10_per_μm_eV": 5.4, "direct_absorption_at_589_nm_per_μm": 0, "efficiency_of_an_ideal_solar_cell_0.5_μm_thick_by_direct_absorption_percent": 0.0}, "measured": ["Measured on SiC (3C, F-43m): electronic permittivity 6.52 (index squared extrapolated to zero photon energy, refractive index extrapolation).", "Measured on SiC (phase not stated): electronic permittivity 6.7 (approximate).", "Measured on SiC (phase not stated): electronic permittivity 6.7 (table mostly at 300 K).", "Measured on SiC (hexagonal, P63mc): refractive index 2.68 (single crystal, at 495.9 nm, 298 K).", "Measured on SiC (phase not stated): refractive index 2.68 (at 496 nm, in the basal plane).", "Measured on SiC (hexagonal, P63mc): refractive index 2.7167 (at 532.1 nm, along c, 298 K).", "Measured on SiC (hexagonal (moissanite), P63mc): refractive index 2.65 (single crystal).", "Measured on SiC (hexagonal, P63mc): refractive index 2.65 (at 589 nm, in the basal plane, 298 K).", "Measured on SiC (6H, P63mc): refractive index 2.6639 (at 691 nm, along c, prism).", "Measured on SiC (wurtzite, P63mc): refractive index 2.648 (at 589.5 nm).", "Measured on SiC (α, P63mc): refractive index 2.56 (in the basal plane, n_infinity, electronic long-wavelength limit).", "Measured on SiC (hexagonal, P63mc): refractive index 2.6225 (at 1064.2 nm, along c, 298 K).", "Measured on SiC (6-layer polytype, P63mc): size of the birefringence 0.043 (at 589 nm, Thibault's sodium-light value).", "Measured on SiC (α (4H or 6H)): size of the birefringence 0.043 (single crystal, at 589 nm).", "Measured on SiC (phase not stated): size of the birefringence 0.043 (visible)."], "structure": {"cell": {"a": 3.078, "c": 83.093}, "sites": [["Si", "3a", 0, 0, 0], ["Si", "3a", 0, 0, 0.0606], ["Si", "3a", 0, 0, 0.1213], ["Si", "3a", 0, 0, 0.2424], ["Si", "3a", 0, 0, 0.3031], ["Si", "3a", 0, 0, 0.4243], ["Si", "3a", 0, 0, 0.5152], ["Si", "3a", 0, 0, 0.6061], ["Si", "3a", 0, 0, 0.697], ["Si", "3a", 0, 0, 0.8182], ["Si", "3a", 0, 0, 0.8788], ["C", "3a", 0, 0, 0.0227], ["C", "3a", 0, 0, 0.0833], ["C", "3a", 0, 0, 0.144], ["C", "3a", 0, 0, 0.2652], ["C", "3a", 0, 0, 0.3258], ["C", "3a", 0, 0, 0.4471], ["C", "3a", 0, 0, 0.538], ["C", "3a", 0, 0, 0.6289], ["C", "3a", 0, 0, 0.7198], ["C", "3a", 0, 0, 0.8409], ["C", "3a", 0, 0, 0.9016]], "relaxed_in": "r²SCAN", "starting_structure": "a calculated one from the Materials Project"}, "ground_state": {"method": "r²SCAN", "program": "our DFT code", "energy_above_hull_meV_per_atom": 0, "magnetic_order": "none"}, "notes_on_the_results": {"notes": ["Every transition is moved up by 0.58 eV, which makes the least direct gap 4.12 eV, as in HSE06. The band gap in HSE06 is 2.88 eV, and without phonons nothing is absorbed between the two.", "The transition across r²SCAN's least direct gap, at a point near k = (0.5, 0, 0), is forbidden or nearly so: its Kane energy 2|p|²/m is under 0.01 eV. The first transition at that point whose mean Kane energy is 1 eV or more lies 0.66 eV higher.", "Direct absorption that is under 1 per μm, but can still matter in a thick piece, begins at the least direct gap of 4.12 eV.", "The polarisations' onsets lie close together: their spread, from where one reaches 1 per μm to where all do, is 0.08 eV.", "Up to 11 eV, the mean ε₂, smoothed, has a peak of 17 at 8.1 eV.", "Sunlight (AM1.5G) offers 2.6 mA/cm² above the band gap of 2.88 eV, of which a film 500 nm thick on a mirror, with no reflection at its front, absorbs 0.0 by direct transitions. With only the radiative loss of a perfect absorber with that gap, a film's efficiency would be 0.0%. With so indirect a gap a real film also absorbs with a phonon's help, as silicon does, and could be far more efficient.", "The remaining notes are on the crystal's structure and ground state.", "Another structure of this formula is level with the crystal within the error of its estimate. The estimate rests on a stored DFT result in VASP's r²SCAN, shifted by a fit to the scale of our DFT code's r²SCAN. Only the shift depends on a structure that a learned potential relaxed."]}, "run_times": {"this_property": ["Our DFT code, HSE06 single point with band energies (22 atoms, 64 k-points, bands at 3 k-points): 33 s on 16 vCPUs (AMD EPYC).", "Our DFT code, r²SCAN single point with independent-particle optics, 2 runs (22 atoms, 100 k-points): 18 s (1 k-point for the optics, 35 empty bands) and 9.4 min (55 empty bands) on 4 vCPUs (AMD EPYC).", "Together these used 48 vCPU-minutes."]}}